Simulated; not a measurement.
{"formula": "SrAu5Sb2", "space_group": "Immm", "property": "Mössbauer parameters", "of": {"nucleus": "197Au"}, "method": {"name": "r²SCAN", "program": "dft", "known_error": "Those of linear gold(I) were 11 to 38% too small, and those of square-planar gold(III) up to 1.9 mm/s off, most of all where the measured one is near zero."}, "notes": ["Spin–orbit coupling is left out, which can move the gradients at and beside Au and Sb. In our tests it moved some heavy elements' by next to nothing, and Bi's in Bi₂Se₃ by over half.", "Where the asymmetry is near 1, the signs and Vzz's axis say little."], "values": {"sites": {"Au1": {"isomer_shift_mm_per_s": null, "quadrupole_splitting_mm_per_s": 1.58, "Vzz_1e21_V_per_m2": 14.4, "asymmetry": 0.45, "Vzz_axis": "along b"}, "Au2": {"isomer_shift_mm_per_s": null, "quadrupole_splitting_mm_per_s": 1.31, "Vzz_1e21_V_per_m2": 10.9, "asymmetry": 0.92, "Vzz_axis": "along a"}}}, "structure": {"cell": {"a": 4.452, "b": 7.297, "c": 11.376}, "sites": [["Sr", "2a", 0, 0, 0], ["Au", "2d", 0.5, 0, 0.5], ["Au", "8l", 0, 0.1944, 0.3774], ["Sb", "4j", 0.5, 0, 0.2536]], "relaxed_in": "r²SCAN", "starting_structure": "a calculated one from the Alexandria database"}, "ground_state": {"method": "r²SCAN", "program": "dft", "energy_above_hull_meV_per_atom": 65, "magnetic_order": "none"}, "notes_on_the_results": {"notes": ["The parameters are for atoms at rest. Velocities are for the γ ray of 77.3 keV. The splitting has the sign of eQVzz, for the ground level's tabulated quadrupole moment Q of +547 mb (Stone, IAEA, INDC(NDS)-0833, 2021). A site's number counts its element's sites in the structure's order.", "At Au1 the isomer shift comes out as −0.16 mm/s.", "At Au2 the isomer shift comes out as +2.13 mm/s.", "By Löwdin's projections in the DFT code, Au1's d orbitals hold 9.74 electrons, and dxy + dx²−y² − (dxz + dyz)/2 − dz² is −0.04, with z along the axis of Vzz; Au2's d orbitals hold 9.71 electrons, and dxy + dx²−y² − (dxz + dyz)/2 − dz² is −0.02, with z along the axis of Vzz. These counts move charge from anions to cations, so they compare only between sites with like neighbours, and to about 0.03 electron. A positive imbalance makes Vzz more positive, but uneven p orbitals, which aren't counted, often outweigh it.", "The isomer shift is against a source in Pt, from the density at the nucleus by a straight line that is fitted to the measured shifts of 12 sites. It misses those by nearly a fifth of their range, so the shift isn't given as a value."]}, "run_times": {"this_property": ["r²SCAN single point with electric field gradients (8 atoms, 2,400 k-points): 98 s on 4 vCPUs (Intel Xeon).", "r²SCAN single point with electric field gradients on a coarser k-mesh as a check (8 atoms, 1,080 k-points): 70 s on 4 vCPUs (Intel Xeon).", "r²SCAN single point (8 atoms, 540 k-points): 34 s on 4 vCPUs (AMD EPYC).", "Together these used 13 vCPU-minutes."]}}